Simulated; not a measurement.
{"formula": "LuVO4", "space_group": "I4_1/amd", "property": "point defect", "of": {"defect": "interstitial H"}, "method": {"name": "r²SCAN supercell at one k-point, searched from several starting structures in PBEsol, corrected for its size, and set against HSE06's band edges", "program": "VASP 6.6.1, with our DFT code for the band edges and the permittivity, and pydefect 0.10.1 for the correction", "known_error": "This sort of defect wasn't checked systematically, but donors' levels deeper than 0.1 eV were 0.4 eV from measured ones on average, and anion vacancies' 0.6 eV; formation energies were 0.5 eV off for Schottky and Frenkel pairs, nearly all in halides, and a like calculation of neutral oxygen vacancies was 0.8 eV off."}, "notes": ["Charges from +1 to −1 were calculated, in a supercell of 72 atoms whose images lie 9.9 Å apart. There, at one mean-value k-point, away from Γ, VASP relaxed ten defect structures with PBEsol, and then, with r²SCAN, the best at each charge that the defect held. A relaxation stops, often at its first step in the second functional, once it is predicted to gain under 4 meV more in the first or 8 meV in the second, and that gain is counted. One that runs out of steps may have up to 50 meV left. The size correction (after Kumagai and Oba) uses a static permittivity of 9.4 to 16.0 by axis.", "Only its likeliest places were calculated, so a lower one may have been missed. Only the nearest neighbours are listed, so longer bonds may be left out. In such a compound of V, HSE06's gap may be too wide as well as too narrow, and the levels' depths err with it. The edges' error also passes into the formation energies of charged states, and of those with a shallow or localised carrier.", "The remaining notes are on the crystal's structure and ground state.", "In our tests on thirteen oxides of pentavalent V, the gap in r²SCAN was from 13% narrower than the measured one to 30% wider, and more often wider."], "structure": {"origin_choice": 2, "cell": {"a": 7.016, "c": 6.215}, "sites": [["Lu", "4a", 0, 0.75, 0.125], ["V", "4b", 0, 0.25, 0.375], ["O", "16h", 0, 0.0631, 0.1996]], "relaxed_in": "r²SCAN", "starting_structure": "a measured one from the Crystallography Open Database"}, "values": {"host_band_gap_eV": 4.48, "stable_charges": [1, 0], "transition_levels": [{"charges": "+1/0", "above_valence_band_eV": 3.53, "below_conduction_band_eV": 0.95}], "formation_energy_with_fermi_level_at_valence_band_top_eV": {"+1": -2.04, "0": 1.49, "-1": 6.48}, "formation_energy_with_fermi_level_in_mid_gap_eV": 0.2, "growth_for_these_energies": {"favours_the_defect": "most", "chemical_potentials_from_elements_at_0_K_eV": {"H": -0.71}, "in_equilibrium_with": ["H₂ gas at 1000 K and 1 bar"]}, "unpaired_electrons": {"+1": 0, "0": 1}, "capture_of_a_carrier": {"charge_before": 0, "captures": "hole", "zero_phonon_line_eV": 3.53, "relaxation_energy_eV": 1.06, "mean_phonon_energy_meV": 81, "huang_rhys_factor": 13.2, "classical_barrier_to_nonradiative_capture_eV": 1.42, "emission_peak_if_radiative_eV": 2.46, "emission_width_at_300_K_eV": 0.72}}, "ground_state": {"method": "r²SCAN", "program": "our DFT code", "energy_above_hull_meV_per_atom": 0, "magnetic_order": "none"}, "notes_on_the_results": {"notes": ["Aligned by the mean electrostatic potential, HSE06's valence-band top lies 0.68 eV below r²SCAN's, and its conduction-band bottom 0.51 eV above r²SCAN's, whose gap is 3.28 eV with the supercell's settings. Unless it is said below, a deep level stays put while those edges move, so its depth changes by that edge's shift.", "At a charge of +1, it has 1 O at 1.01 Å. At a charge of 0, with one unpaired electron and 85% of the atoms' spin on one V, it has 1 O at 0.99 Å.", "At a charge of −1 it or the atoms near it can rearrange, but the best such structure that was found misses being stable by 0.51 eV where it comes nearest: it has 2 V at 1.77 Å and 2 O at 2.14 Å.", "At a charge of 0 the defect can capture a hole from the valence-band top, which frees 3.53 eV. The atoms then move, by 2.5 amu^½ Å in mass-weighted distance, and give 1.06 eV to phonons, so the emission peaks at 2.46 eV. Of that relaxation, 0.29 eV is the correction for the cell's size, mostly for the ions' polarisation beyond it. The motion and its forces are only those within the cell. By the forces that set off that motion, the phonons' mean energy is 81 meV, and so the Huang–Rhys factor is 13. That makes the band 0.69 eV wide at half its height in the cold, and 0.72 eV at 300 K. The two states' parabolas cross 1.4 eV up, which is the classical barrier to capture without light. Any error in HSE06's gap passes into these energies. Stiff modes rule the phonons' mean energy, so the Huang–Rhys factor is a lower bound. The hole is taken from its band's edge, though by this method it first traps itself in this crystal, by perhaps 0.29 eV, which would lower the zero-phonon line by as much. In our tests in GaN, this method's emission peaks were 0.15 to 0.9 eV too low.", "H₂ is taken as no richer than at 1000 K and 1 bar, and all else is at 0 K. Steam and hydrogen's other gaseous compounds are counted only as solids at 0 K, so in a crystal that hydrogen reduces easily the true formation energy is higher. With the Fermi level less than 2.04 eV above the valence-band top its energy is below zero, so it would form until it had pushed the Fermi level back."]}, "run_times": {"this_property": ["Our DFT code, r²SCAN single point (12 atoms, 4×4×4 k-mesh): 7 s on 4 vCPUs (AMD EPYC).", "Our DFT code, HSE06 single point (12 atoms, 32 k-points): 12 s on 16 vCPUs (AMD EPYC).", "Our DFT code, r²SCAN single point with band energies (12 atoms, 5×5×5 k-mesh, bands at 4 k-points): 6 s on 4 vCPUs (AMD EPYC).", "Our DFT code, r²SCAN DFPT Γ-point phonons, permittivity and Born charges with their ground state (12 atoms, 4×4×4 k-mesh, further k-points of its own for the field's response): 11 s on 16 vCPUs (AMD EPYC).", "pydefect, finite-size charge corrections, 12 runs: 2 s each on 4 vCPUs, summing to 24 s.", "Its runs, timed or not, include those on the perfect crystal, and any on an element, but not those behind its hull of competing phases."]}}